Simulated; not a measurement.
{"formula": "OsSi", "space_group": "Pm-3m", "property": "Mössbauer parameters", "of": {"nucleus": "189Os"}, "method": {"name": "r²SCAN", "program": "dft", "known_error": "In our tests its isomer shifts missed 5 measured ones by 0.18 mm/s on average, of a range of 5.3."}, "notes": ["The parameters are for atoms at rest. They are calculated with harder PAW data than usual. Velocities are for the γ ray of 36.2 keV.", "The isomer shift is against a source of ¹⁸⁹Ir, from the density at the nucleus by a straight line that is fitted to the measured shifts of 5 sites. So few sites, none of them in an alloy, make the known error itself unsure, and three of them are complex ions, which we calculated in salts of our own choice.", "The values leave out spin–orbit coupling.", "The remaining notes are on the crystal's structure and ground state.", "A real form can lie above another if it is made at high pressure or temperature. DFT can also misrank two forms, as r²SCAN puts rutile above anatase, and hcp Co above bcc."], "caution": "The crystal's structure or ground state is in some doubt; see the notes after the results.", "values": {"sites": {"Os": {"isomer_shift_mm_per_s": 0.74, "quadrupole_coupling_mm_per_s": 0}}}, "structure": {"cell": {"a": 2.936}, "sites": [["Os", "1a", 0, 0, 0], ["Si", "1b", 0.5, 0.5, 0.5]], "relaxed_in": "r²SCAN", "starting_structure": "a calculated one from the Materials Project"}, "ground_state": {"method": "r²SCAN", "program": "dft", "energy_above_hull_meV_per_atom": 27, "magnetic_order": "none"}, "notes_on_the_results": {"notes": ["By Löwdin's projections, Os's d orbitals hold 7.29 electrons. These counts move charge from anions to cations, so they compare only between sites with like neighbours, and to about 0.03 electron.", "The remaining notes are on the crystal's structure and ground state.", "The crystal lies 27 meV per atom above another structure of this formula, a measured one (COD 1527671) in space group P2_13."]}, "run_times": {"this_property": ["r²SCAN single point with electric field gradients, 2 runs (2 atoms, 800 eV cutoff): 8 s (16,384 k-points) and 19 s (39,366 k-points) on 4 vCPUs (AMD EPYC).", "r²SCAN single point (2 atoms, 8,788 k-points): 4 s on 4 vCPUs (AMD EPYC).", "Together these used 2.1 vCPU-minutes."]}}